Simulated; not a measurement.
{"formula": "Cu2TiF8", "space_group": "C2/m", "property": "Bader charges", "method": {"name": "r²SCAN+U (U = 3 eV on Cu and 1.4 eV on Ti), with Bader's analysis of the density", "program": "our DFT code", "known_error": "In our tests on over 100 crystals, our DFT code's and VASP's mean charges of an element differed by 0.01 e in the median, and by about 0.3 e at most, in perchlorates, where our DFT code's match a calculation with all the electrons."}, "notes": ["A Bader charge is not an oxidation state: in a salt it's usually smaller, and in an alloy it also counts how the atoms share the space.", "Our own script averages the atoms' charges, and gives any maximum of the density on a bond between two like atoms of a non-metal or metalloid to those atoms.", "The remaining notes are on the crystal's structure and ground state.", "In our tests on five chlorides and bromides, the gap in r²SCAN with a U was up to 1.5 eV too narrow. We have tested no fluoride, whose gap may be several eV too narrow.", "r²SCAN+U can choose the wrong magnetic order, or give one to a crystal that really has none."], "caution": "The crystal's structure or ground state is in some doubt; see the notes after the results.", "values": {"mean_charges_e": {"Cu": 1.48, "Ti": 2.6, "F": -0.7}, "mean_basin_volumes_Å3": {"Cu": 9.1, "Ti": 6.5, "F": 13.2}}, "structure": {"cell": {"a": 8.743, "b": 6.707, "c": 4.447, "beta": 92.38}, "sites": [["Cu", "4i", 0.3816, 0, 0.7397], ["Ti", "2a", 0, 0, 0], ["F", "4i", 0.1656, 0, 0.7385], ["F", "4i", 0.4057, 0, 0.2523], ["F", "8j", 0.1037, 0.1979, 0.2227]], "relaxed_in": "r²SCAN+U (U = 3 eV on Cu and 1.4 eV on Ti)", "starting_structure": "a calculated one from the Alexandria database"}, "ground_state": {"method": "r²SCAN+U", "program": "our DFT code", "energy_above_hull_meV_per_atom": 45, "magnetic_order": "antiferromagnetic", "kind_of_order_is_decided_in_this_method": false}, "notes_on_the_results": {"notes": ["The remaining notes are on the crystal's structure and ground state.", "The magnetic order is undecided, since the lowest states are too close to rank with confidence.", "The gap depends on the order: in r²SCAN+U and on the same k-points, another state, with a net moment of 2.0 μB per formula unit, has a gap that is 0.27 eV narrower."]}, "run_times": {"this_property": ["Our DFT code, r²SCAN+U single point with Bader charges (22 atoms, 162 k-points, spin-polarised): 69 s on 16 vCPUs (AMD EPYC)."]}}